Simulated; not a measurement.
{"formula": "Hf2Zr2N3", "space_group": "C2/m", "property": "Bader charges", "method": {"name": "r²SCAN, with Bader's analysis of the density", "program": "our DFT code", "known_error": "In our tests on over 100 crystals, our DFT code's and VASP's mean charges of an element differed by 0.01 e in the median, and by about 0.3 e at most, in perchlorates, where our DFT code's match a calculation with all the electrons."}, "notes": ["A Bader charge is not an oxidation state: in a salt it's usually smaller, and in an alloy it also counts how the atoms share the space.", "Our own script averages the atoms' charges, and gives any maximum of the density on a bond between two like atoms of a non-metal or metalloid to those atoms.", "Electrons between the atoms, as in an electride, count as an atom's unless the density has a maximum there.", "The values leave out spin–orbit coupling."], "structure": {"cell": {"a": 10.787, "b": 3.247, "c": 5.536, "beta": 102.08}, "sites": [["Hf", "4i", 0.132, 0, 0.3644], ["Zr", "4i", 0.3755, 0, 0.1289], ["N", "2a", 0, 0, 0], ["N", "4i", 0.2506, 0, 0.7487]], "relaxed_in": "r²SCAN", "starting_structure": "a calculated one from the Alexandria database"}, "values": {"mean_charges_e": {"Hf": 1.31, "Zr": 1.68, "N": -2.0}, "mean_basin_volumes_Å3": {"Hf": 15.8, "Zr": 13.3, "N": 12.2}}, "ground_state": {"method": "r²SCAN", "program": "our DFT code", "energy_above_hull_meV_per_atom": 31, "magnetic_order": "none"}, "run_times": {"this_property": ["Our DFT code, r²SCAN single point with Bader charges (7 atoms, 972 k-points): 10 s on 16 vCPUs (AMD EPYC)."]}}